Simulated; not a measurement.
{"material": "amorphous Ta₅₄Ti₃₆Si₁₀ oxide", "nominal_atomic_percent": {"O": 69.42, "Si": 3.06, "Ta": 16.51, "Ti": 11.01}, "how_its_cells_were_made": "The learned potential PET-MAD-S 1.6 cooled 6 melts of about 99 atoms (starting temperature 4100 to 4400 K) at 90 to 98 K/ps, with its pressure corrected to DFT's, to 45% of their starting temperature, and then to 300 K in a few ps. VASP, in r²SCAN+rVV10 without spin, then relaxed each glass's atoms and volume at 0 K. Springs kept the hot anions from pairing. So fast a quench leaves more disorder than a real glass has, and the composition may really crystallise or unmix.", "cell": "Number 2 of 6. One cell's values scatter about the glass's.", "atoms_in_the_cell": {"O": 68, "Si": 3, "Ta": 16, "Ti": 11}, "structure": {"method": "A learned potential's quench, last relaxed in r²SCAN+rVV10 by our DFT code.", "cubic_cell_side_angstrom": 10.689, "positions_angstrom": {"O": [[5.52, 5.7, 4.25], [0.02, 8.74, 0.99], [7.59, 5.42, 10.37], [1.24, 0.47, 1.07], [1.95, 3.06, 5.34], [4.09, 10.55, 2.26], [4.5, 8.85, 0.03], [5.85, 5.15, 1.84], [4.23, 1.84, 7.05], [7.62, 5.33, 7.77], [0.75, 4.01, 8.03], [2.12, 7.71, 3.82], [6.05, 7.28, 9.38], [9.68, 4.14, 9.64], [6.47, 7.43, 1.16], [0.32, 1.52, 9.33], [4.03, 6.12, 10.42], [8.71, 4.5, 5.95], [8.66, 3.23, 1.39], [6.5, 2.29, 2.45], [5.78, 3.28, 8.67], [8.33, 0.64, 2.58], [0.47, 3.88, 0.94], [5.95, 6.82, 6.57], [6.42, 10.29, 1.14], [9.81, 4.0, 3.64], [9.84, 9.52, 3.27], [8.31, 5.87, 2.21], [3.74, 10.5, 5.06], [2.39, 8.79, 1.76], [7.12, 3.93, 4.03], [2.01, 5.9, 1.8], [0.17, 1.29, 5.84], [4.73, 2.32, 4.44], [2.49, 3.41, 10.37], [4.16, 8.07, 5.11], [0.19, 5.41, 6.11], [8.45, 1.92, 4.98], [8.45, 8.07, 10.15], [10.6, 9.49, 9.06], [4.09, 0.99, 10.59], [6.87, 1.83, 10.39], [2.89, 5.79, 5.56], [9.77, 6.47, 8.58], [10.4, 6.39, 0.72], [3.36, 4.23, 7.72], [2.02, 2.6, 2.74], [4.52, 7.64, 2.84], [1.75, 10.55, 3.75], [7.19, 8.51, 3.46], [10.37, 1.59, 3.08], [2.46, 9.52, 9.67], [6.74, 1.15, 7.07], [8.74, 2.83, 7.72], [3.83, 7.85, 7.74], [7.95, 6.42, 4.64], [6.62, 9.98, 9.15], [8.6, 10.2, 5.88], [3.53, 4.65, 3.18], [8.0, 8.22, 7.47], [8.8, 0.45, 8.32], [10.51, 6.78, 3.51], [5.65, 9.52, 6.65], [5.56, 3.98, 6.27], [6.44, 0.26, 4.41], [1.57, 7.17, 9.65], [4.37, 2.99, 1.58], [9.34, 0.22, 0.24]], "Si": [[4.9, 8.05, 6.52], [4.67, 3.33, 7.49], [9.99, 0.26, 9.45]], "Ta": [[5.63, 1.32, 0.97], [1.21, 1.56, 4.16], [5.13, 0.85, 5.63], [6.89, 5.26, 5.89], [6.78, 6.67, 2.96], [3.42, 9.25, 3.54], [3.37, 7.75, 9.54], [2.86, 10.36, 0.58], [5.27, 3.69, 3.25], [8.41, 2.59, 3.18], [2.41, 3.94, 1.53], [10.38, 7.81, 9.92], [0.93, 7.4, 2.16], [1.93, 4.49, 6.45], [8.11, 10.03, 4.0], [9.17, 4.87, 0.69]], "Ti": [[6.39, 8.95, 10.63], [7.21, 2.14, 8.57], [7.35, 9.86, 7.51], [9.6, 4.72, 7.67], [10.23, 10.65, 1.83], [3.58, 6.42, 3.92], [7.73, 6.93, 8.73], [5.82, 5.97, 0.18], [9.2, 1.32, 6.47], [9.68, 5.49, 4.56], [0.75, 3.24, 9.8]]}}, "density": {"method": "The volume that VASP's r²SCAN+rVV10 gave after the learned potential's quench.", "known_error": "It was 4% from the measured density (root mean square) in 45 oxide glasses and dense films.", "g_per_cm3": 6.25}, "thermal_conductivity": {"method": "Calculated by the harmonic theory of Allen and Feldman, in r²SCAN+rVV10 without spin, by our plane-wave PAW DFT code. That relaxed the cell's atoms again at its volume, to 0.003 eV/Å, and found its force constants by perturbation theory, at 500 eV and Γ. They were interpolated to 4×4×4 wavevectors, with the long-ranged forces of the Born charges. A mode's diffusivity sums its couplings to the others by the heat flux, and we gave that sum's delta function a Gaussian's standard deviation of 1.3 meV, which is four spacings of the lower half of the modes. The modes have Bose–Einstein statistics, and the structure is frozen at every temperature. Anharmonicity, the long free paths of sound waves, any electrons' heat and a film's interfaces are left out.", "known_error": "It usually reads low, and it failed its check on films. For about 55 bulk oxide glasses at room temperature, it gave a median 0.8 of the measured value, and 0.65 to 1.1 for eight in ten. About a quarter of those were measured as diffusivities, which we multiplied by our own heat capacities. For 19 oxide and nitride films the median was 0.8 too, but that range was 0.5 to 1.6, and it predicted the changes between one laboratory's films no better than assuming none. In–Zn and In–Ga–Zn oxides read 0.45 to 0.75, and no oxide of Hf or Zr could be checked. Other temperatures are nearly unchecked, and the cold values can be much lower still, as Si₃N₄'s was at 100 K.", "at_300_k_w_per_m_k": 0.784, "along_x_y_and_z_at_300_k_w_per_m_k": [0.795, 0.769, 0.789], "by_temperature_w_per_m_k": {"100 K": 0.35, "150 K": 0.506, "200 K": 0.626, "250 K": 0.716, "300 K": 0.784, "400 K": 0.874, "500 K": 0.926, "600 K": 0.959}}, "dielectric_response": {"method": "Perturbation theory in r²SCAN+rVV10 by our DFT code, on a shifted 2×2×2 mesh, with the ions' part from the harmonic modes at Γ. One soft mode can dominate that part in a cell.", "known_error": "These weren't themselves checked against measurements. In 356 oxide cells both constants were a median 2% above those of a method in VASP, whose static constant erred by about 25% against measured oxides. That one was 1.6 to 1.8 times too high for five of nine films with much La or Zr, and only 0.4 to 0.6 of the four highest measured constants, those of Nb₂O₅, SrTa₂O₆, LaLuO₃ and a bismuth borate.", "electronic_dielectric_constant": 4.63, "static_dielectric_constant": 21.6, "mean_born_charges_e": {"O": -2.46, "Si": 4.13, "Ta": 6.27, "Ti": 4.94}}, "run_times": ["r²SCAN+rVV10 relaxation, perturbation theory with a field and Allen–Feldman sums in our DFT code (98 atoms): 552 s on 16 vCPUs (AMD EPYC)."]}